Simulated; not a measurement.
{"formula": "CaSc3S4", "space_group": "Cmmm", "property": "optical response and colour of a metal", "method": {"name": "r²SCAN", "program": "dft", "known_error": "In our tests on 21 metals, its reflectance near 633 nm missed the measured one by 4 percentage points in the median, but by 19 to 28 in copper, TiN and AuAl₂, and in an earlier test by 38 in VN."}, "notes": ["The spectrum is that of independent particles, without local fields or spin–orbit coupling. The free electrons' damping isn't calculated, but taken as 0.1 eV. The transitions between bands are smeared by 0.1 eV, and their lifetimes, which would smooth peaks and dips, are left out.", "A reflectance is a flat surface's at normal incidence, and the colour is that of its mirror reflection in daylight. They and ε are means over polarisations. The film is free-standing and has that mean ε, and the sunlight is AM1.5G. The sphere is far smaller than the wavelength, and a value for a range is a mean over photon energy. The dip is the lowest clear local minimum from 390 to 750 nm, and its place is only rough.", "The lowest plasmon is taken as the first energy at which ε₁ rises through zero with an ε₂ under 2, or under 5 if that zero is sharp. The strongest peak of energy loss can lie far higher."], "values": {"unscreened_plasma_energy_of_free_electrons_eV": 4.82, "least_unscreened_plasma_energy_over_polarisations_eV": 4.68, "polarisation_of_plasmon_and_onset": "none, as they are those of the mean ε", "lowest_plasmon_eV": 2.41, "interband_onset_eV": null, "width_of_clear_window_above_plasmon_eV": 0.98, "reflectance_percent": {"450 nm": 4, "550 nm": 40, "633 nm": 64, "650 nm": 68}, "permittivity_at_633_nm": {"ε1": -2.9, "ε2": 1.7}, "dip_in_reflectance": {"wavelength_nm": 470, "reflectance_percent": 3}, "interband_ε2": {"0.5 eV": 36, "0.75 eV": 9.7, "1 eV": 3.8, "1.25 eV": 2.4, "1.5 eV": 1.8, "2 eV": 1.4, "3 eV": 0.68, "5 eV": 5.5}, "plasmonic_quality_−ε1/ε2_at_633_nm": 1.7, "colour_CIELAB": {"L*": 69, "a*": 15, "b*": 74, "C*": 75}, "sunlight_absorbed_by_an_opaque_piece_percent": 37, "daylight_through_a_10_nm_film_percent": 86, "width_of_hyperbolic_range_eV": 0.0, "absorption_of_a_small_sphere_in_water_um2_per_um3": {"400 to 700 nm": 38, "700 to 1350 nm": 12}, "mean_interband_ε2_from_800_to_2500_nm": 7.5}, "structure": {"cell": {"a": 7.538, "b": 10.627, "c": 3.743}, "sites": [["Ca", "2a", 0, 0, 0], ["Sc", "2b", 0.5, 0, 0], ["Sc", "4f", 0.25, 0.25, 0.5], ["S", "4h", 0.2615, 0, 0.5], ["S", "4i", 0, 0.2555, 0]], "relaxed_in": "r²SCAN", "starting_structure": "a calculated one from the Alexandria database"}, "ground_state": {"method": "r²SCAN", "program": "dft", "energy_above_hull_meV_per_atom": 52, "magnetic_order": "none"}, "notes_on_the_results": {"notes": ["The free electrons' plasma energy is 4.82 eV (4.7 along a, 4.7 along b and 5.1 along c). With the transitions between bands, the lowest plasmon lies at 2.41 eV, where the mean ε₁ rises through zero and ε₂, with the free electrons' part, is 1.0. By axis, the lowest plasmons are: 2.39 eV along a, 2.41 eV along b and 2.43 eV along c.", "Up to 8 eV, the mean ε₂ of the transitions between bands has a local peak of 7.6 at 5.8 eV. It is already over 1 at 0.3 eV, the lowest energy that is looked at, so no onset is given. But it falls under 1 higher up. Counting only energies below 5 eV, it stays there longest from 2.28 eV, and that stretch ends at 3.39 eV. It stays under 1 from the plasmon up to 3.39 eV, which is a clear window of 0.98 eV.", "At 633 nm, by axis, ε is −2.3 + 2.0i along a, −3.2 + 1.5i along b and −3.2 + 1.5i along c. Depending on the polarisation, it reflects 54% along a, 70% along b and 69% along c, a contrast of 16 points.", "Between 0.5 and 5 eV, a small sphere of it in water absorbs with its most prominent peak at 1.92 eV, where its cross-section for each volume is 118 μm² per μm³ and ε is −3.5 + 1.5i for the polarisation that absorbs most. The sphere's plasmon needs ε₁ near −3.5 and a small ε₂."]}, "run_times": {"this_property": ["r²SCAN single point with independent-particle optics (8 atoms, 384 k-points, 192-point k-mesh for the optics, 99 bands, k·p interpolation between the k-points): 57 s on 4 vCPUs (AMD EPYC)."]}}